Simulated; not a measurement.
{"formula": "Au3Sn3Sb", "space_group": "P2_1/m", "property": "relaxed structure and formation energy", "method": {"name": "r²SCAN", "program": "dft", "known_error": "On alloys and other crystals with few anions or none in our tests, it missed measured formation enthalpies by 0.05 eV per atom and volumes by 1.5% on average. Its competing phases and elements may have used any of our builds. Put on one zero, their energies agreed within 0.13 meV per atom in nine of ten, but about one magnetic run in fifty ended in another state."}, "notes": ["The values with spin–orbit coupling rest on a further run, with no atom moved. All the others leave it out.", "The hull is built from a list of measured and predicted phases of these elements, in the same method. Most of those were relaxed by a learned potential and then loosely by DFT, which in a few left the potential's cell as it was.", "In our tests the cohesive energies of 22 transition metals missed by 0.4 eV per atom on average, and a compound carries its elements' errors in proportion.", "The states at the Fermi level are averaged over about 0.1 eV.", "A label such as Au1 counts that element's sites, in the structure's order.", "The formation energy is relative to fcc Au, grey Sn and rhombohedral Sb.", "Our list of phases has no other structure of this formula, so none was compared.", "r²SCAN puts grey tin, the reference for Sn, about 0.1 eV per atom too far below white tin, the metal (against the real difference in Mehl et al., arXiv:2010.07168). So a metal's formation energy can be about 0.1 eV too high for each Sn atom, as our fit to measured intermetallics also finds, with a wide scatter. That changes its energy above the hull only where elemental Sn is a competing phase."], "structure": {"cell": {"a": 7.707, "b": 5.309, "c": 8.86, "beta": 101.65}, "sites": [["Au", "2e", 0.0584, 0.25, 0.1878], ["Au", "2e", 0.5995, 0.25, 0.6007], ["Au", "2e", 0.684, 0.25, 0.1362], ["Sn", "2e", 0.4115, 0.25, 0.3032], ["Sn", "2e", 0.4228, 0.25, 0.8617], ["Sn", "2e", 0.8601, 0.25, 0.8817], ["Sb", "2e", 0.9045, 0.25, 0.4502]], "relaxed_in": "r²SCAN", "before_relaxation": {"source": "a calculated one from the Alexandria database", "space_group": "P2_1/m", "cell": {"a": 7.882, "b": 5.627, "c": 8.288, "beta": 98.58}, "sites": [["Au", "2e", 0.0611, 0.25, 0.1717], ["Au", "2e", 0.5836, 0.25, 0.6081], ["Au", "2e", 0.6938, 0.25, 0.1418], ["Sn", "2e", 0.4015, 0.25, 0.2981], ["Sn", "2e", 0.4018, 0.25, 0.8832], ["Sn", "2e", 0.8682, 0.25, 0.8556], ["Sb", "2e", 0.9141, 0.25, 0.4658]]}}, "values": {"formation_energy_eV_per_atom": -0.023, "energy_above_hull_meV_per_atom": 100, "cohesive_energy_eV_per_atom": 3.25, "band_gap_eV": 0.0, "states_at_fermi_level_per_eV_per_atom": 0.37, "unenhanced_sommerfeld_coefficient_mJ_per_K2_per_mol_of_atoms": 0.88, "density_g_per_cm3": 10.0, "volume_Å3_per_atom": 25.36, "magnetic_order": "none", "formation_energy_with_spin_orbit_eV_per_atom": -0.029, "band_gap_with_spin_orbit_eV": 0.0, "states_at_fermi_level_with_spin_orbit_per_eV_per_atom": 0.37, "dimensions_of_bonding": 3, "is_polar": false, "nearest_neighbours_Å": {"Au–Sn": 2.71, "Au–Sb": 2.81}, "neighbours": {"Au1": "4 Sn (1 at 2.71, 2 at 2.82 and 1 at 2.83 Å), 1 Sb at 2.81 Å and 1 Au at 2.83 Å", "Au2": "5 Sn at 2.74 to 2.91 Å, 1 Sb at 2.93 Å and 2 Au at 3.39 Å", "Au3": "5 Sn at 2.78 to 2.86 Å, 1 Au at 2.83 Å and 1 Sb at 2.95 Å", "Sn1": "5 Au at 2.71 to 2.80 Å and 2 Sn at 3.40 Å", "Sn2": "4 Au (2 at 2.78, 1 at 2.83 and 1 at 2.91 Å) and 3 Sn (1 at 3.34 and 2 at 3.40 Å)", "Sn3": "5 Au at 2.82 to 2.87 Å and 1 Sn at 3.34 Å", "Sb": "3 Au (1 at 2.81, 1 at 2.93 and 1 at 2.95 Å) and 2 Sb at 3.08 Å"}, "shortest_distances_of_other_pairs_Å": {"Sn–Sb": 3.76}, "lowest_mixture_of_other_formulas": [{"formula": "AuSn", "space_group": "P6_3/mmc", "share_of_atoms": 0.571, "formation_energy_eV_per_atom": -0.13, "structure_is_from": "the Materials Project"}, {"formula": "AuSnSb", "space_group": "Pbca", "share_of_atoms": 0.429, "formation_energy_eV_per_atom": -0.113, "structure_is_by_analogy": true}], "energy_above_that_mixture_meV_per_atom": 100}, "notes_on_the_results": {"notes": ["DFT reaches this structure both by itself and after a learned potential has taken the relaxation's first steps. No distortion of lower symmetry was looked for, except any that an order of spins or orbitals brings, so the crystal may be unstable against one.", "No lower state came from starting with parallel spins."]}, "run_times": {"relaxation_and_ground_state": ["The learned potential PET-MAD, first guess at the structure, which DFT may not use (14 atoms): 15 s on 4 vCPUs (AMD EPYC).", "r²SCAN single point, 3 runs (14 atoms): from 21 s (24 k-points, spin-polarised) to 23 s (96 k-points, light settings) on 4 vCPUs (Intel Xeon), summing to 67 s.", "r²SCAN single point, 3 runs (14 atoms): from 14 s (96 k-points, spin-polarised, light settings) to 23 s (252 k-points) on 16 vCPUs (Intel Xeon), summing to 54 s.", "r²SCAN relaxation, 4 runs (14 atoms): from 22 s (48 k-points, 5 steps) to 46 s (252 k-points, 5 steps) on 16 vCPUs (Intel Xeon), summing to 2.5 min.", "r²SCAN single point with band energies (14 atoms, 144 k-points, bands at 208 k-points): 36 s on 16 vCPUs (Intel Xeon).", "r²SCAN single point with density of states (14 atoms, 54 k-points, 432-point k-mesh for the density of states): 23 s on 16 vCPUs (Intel Xeon).", "r²SCAN+SOC single point with density of states (14 atoms, 54 k-points, 432-point k-mesh for the density of states): 87 s on 16 vCPUs (Intel Xeon).", "Together these used 98 vCPU-minutes."]}}